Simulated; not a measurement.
{"formula": "RbKZnH4", "space_group": "Cmcm", "property": "refractive index and optical absorption", "method": {"name": "r²SCAN by independent particles, moved to HSE06's gap, without excitons, local fields, phonons or spin–orbit coupling", "program": "dft", "known_error": "In our tests on 54 crystals with direct gaps over 1.2 eV, it missed the refractive index measured below the gap by 3% on average, while Abbe numbers were about a quarter too high, and absorption near the edge was often only half the measured."}, "notes": ["Coordinates of k are in the reciprocal axes of the conventional cell.", "The remaining notes are on the crystal's structure and ground state.", "The gap in r²SCAN is typically 20 to 30% too narrow, by our tests."], "structure": {"cell": {"a": 5.899, "b": 10.38, "c": 8.348}, "sites": [["Rb", "4c", 0, 0.3104, 0.25], ["K", "4a", 0, 0, 0], ["Zn", "4c", 0, 0.6524, 0.25], ["H", "8f", 0, 0.2542, 0.5918], ["H", "8g", 0.2279, 0.5601, 0.25]], "relaxed_in": "r²SCAN", "starting_structure": "a calculated one from the Alexandria database"}, "values": {"refractive_index_at_long_wavelengths": 1.67, "electronic_permittivity": 2.8, "refractive_index_at_589_nm": 1.71, "refractive_index_at_589_nm_by_polarisation": {"along a": 1.71, "along b": 1.72, "along c": 1.71}, "birefringence_at_long_wavelengths": 0.012, "birefringence_at_589_nm": 0.013, "abbe_number": 24, "onset_of_direct_absorption_at_1_per_μm_eV": 5.08, "onset_above_band_gap_eV": 0.77, "onset_of_direct_absorption_at_10_per_μm_eV": 5.5, "direct_absorption_at_589_nm_per_μm": 0, "efficiency_of_an_ideal_solar_cell_0.5_μm_thick_by_direct_absorption_percent": 0.0}, "ground_state": {"method": "r²SCAN", "program": "dft", "energy_above_hull_meV_per_atom": 28, "magnetic_order": "none"}, "notes_on_the_results": {"notes": ["Every transition is moved up by 0.62 eV, which makes the least direct gap 4.49 eV, as in HSE06. The band gap in HSE06 is 4.30 eV, and without phonons nothing is absorbed between the two.", "The transition across r²SCAN's least direct gap, at the zone-boundary point k = (0, 1, 0), is forbidden or nearly so: its Kane energy 2|p|²/m is under 0.01 eV. The first transition at that point whose mean Kane energy is 1 eV or more lies 0.61 eV higher.", "Direct absorption that is under 1 per μm, but can still matter in a thick piece, begins at the least direct gap of 4.49 eV.", "The polarisations' onsets lie close together: their spread, from where one reaches 1 per μm to where all do, is 0.07 eV.", "Up to 11 eV, the mean ε₂, smoothed by 0.1 eV, has a peak of 5.6 at 6.5 eV.", "The onsets share the error of HSE06's gap. In our tests on crystals other than halides to which it gave 4 to 6 eV, HSE06 missed 14 measured band gaps by 0.4 eV on average, nearly always too narrow, and 28 edges of absorption by as much, either way."]}, "run_times": {"this_property": ["HSE06 single point (14 atoms, 32 k-points): 9 s on 16 vCPUs (Intel Xeon).", "r²SCAN single point with independent-particle optics (14 atoms, 72 k-points, 36-point k-mesh for the optics, 85 bands, k·p interpolation between the k-points): 32 s on 4 vCPUs (Intel Xeon).", "r²SCAN single point with independent-particle optics (14 atoms, 72 k-points, 1 k-point for the optics, 28 empty bands): 11 s on 4 vCPUs (Intel Xeon).", "Together these used 5.3 vCPU-minutes."]}}